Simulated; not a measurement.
{"material": "rutile TiO₂ with 4 In for Ti and 4 Sb for Ti in 8 formula units, in the lowest arrangement found, stress-free", "wanted": "its energy against competing phases", "series": ["rutile TiO₂ with 4 M for Ti and 4 Sb for Ti in 8 formula units, in the lowest arrangement found, stress-free: M changes", "rutile TiO₂ with 4 In for Ti in 8 formula units, made neutral, in the lowest arrangement found, stress-free: what makes it neutral changes", "rutile TiO₂ with 4 In for Ti and 4 M for Ti in 8 formula units, in the lowest arrangement found, stress-free: M changes", "rutile TiO₂ with n times 1 In for Ti and 1 Sb for Ti, in the lowest arrangement found, stress-free: the share changes"], "method": "Plane-wave PAW DFT in VASP 6.6.1 (a patched build, r10), at 0 K and without spin, in a neutral periodic cell, In₄Sb₄O₁₆. It has a cutoff of 600 eV, mostly the GW potentials, a correction for Pulay stress, and 16 k-points, moved a quarter of a step off Γ. The learned potential PET-MAD relaxed all 7 distinct arrangements of the added and missing atoms. It then searched for distortions from 188 shaken starts, and PBEsol relaxed its lowest 2 minima and went on from the lowest. The arrangements had two searches, of which the second and longer favoured symmetric ones, and replaced the first only if PBEsol put it 3 meV per formula unit lower. As the cell repeats, its added In and Sb atoms form an endless network of sites under 4.7 Å apart. Each functional relaxed the atoms and the lattice itself, and went on downhill wherever a vibration at Γ was unstable, alone or with a strain, whose stiffness was taken from the learned potential. So only distortions with this cell's period were tried. Each other phase has its own search and relaxations, in a cell and on a k-mesh of its own. The α-PbO₂-type cell had no test of its vibrations in DFT. HSE06's energies are for the r²SCAN+rVV10 structures, as PBEsol's on a fine k-mesh plus the hybrid's change from it on a coarse one.", "definitions": "A formula unit is that of the undoped host, TiO₂, with its share of any added or missing atoms. Energies have no zero-point or thermal part, and no surfaces. A cell's framework is the bonds of the cations on Ti's sites, up to 1.3 times each one's mean length. The cell counts as its phase while it keeps most of the ideal framework's bonds, gains few others, and keeps roughly its shape, so it may be tilted, distorted, or rebuilt around a dopant. Coordinations are Hoppe's effective ones.", "known_errors": ["Against measurements, where the first method is judged by marks that were set beforehand.", "The enthalpy from undoped rutile to anatase, brookite and α-PbO₂-type TiO₂, in r²SCAN+rVV10, PBEsol, the LDA and HSE06: 3 changes are off by 169%, 287%, 240% and 305% of their mean size (mark 50%); the sign is right in 0, 0, 0 and 0 of 3 (mark 100%). That misses.", "Every method here puts undoped anatase, brookite and α-PbO₂-type TiO₂ below rutile, though all three are measured to lie above it.", "In four cases, finer k-meshes moved these energies by up to 1.5 meV per formula unit (6% of that difference), and HSE06's by up to 4 meV (1% of that one).", "A doped cell is one arrangement, and not an average over them. So the arrangement, and the cell's shape, can decide the sign of a change, and of a trend with the share.", "The learned potential slightly favours polar forms. Of the first 135 cells that were searched again from another seed, two ended lower, by 1 and 4 meV per formula unit. "], "the anatase phase's energy over the rutile one's, in meV per formula unit": {"r²SCAN+rVV10": 277.8, "PBEsol": 190.8, "LDA": 237.2, "HSE06": 156.4, "methods_agree_on_the_sign": "yes"}, "the α-PbO₂-type phase's energy over the rutile one's, in meV per formula unit": {"r²SCAN+rVV10": -19.2, "PBEsol": -16.4, "LDA": -15.6, "HSE06": -8.2, "methods_agree_on_the_sign": "yes"}, "changes": {"from": "rutile TiO₂, stress-free", "the anatase phase's energy over the rutile one's, in meV per formula unit": {"r²SCAN+rVV10": 282.1, "PBEsol": 253.6, "LDA": 271.8, "HSE06": 247.7, "methods_agree_on_the_sign": "yes"}, "the α-PbO₂-type phase's energy over the rutile one's, in meV per formula unit": {"r²SCAN+rVV10": 7.4, "PBEsol": 6.0, "LDA": 12.9, "HSE06": -2.0, "methods_agree_on_the_sign": "no"}}, "each_phase_in_r²SCAN+rVV10": {"rutile": {"space_group": "P-42_1m", "a_b_c_A": [4.748, 4.748, 3.233], "volume_per_formula_unit_A3": 36.45, "mean_bond_A_and_coordination": {"In": [2.143, 5.9], "Sb": [1.992, 6.0]}, "framework's_bonds": {"ideal": 48, "lost": 0, "new": 0}, "largest_shift_from_an_ideal_site_A": 0.15, "HSE06_gap_eV": 2.61}, "anatase": {"space_group": "I-4m2", "a_b_c_A": [3.95, 3.95, 10.549], "volume_per_formula_unit_A3": 41.15, "mean_bond_A_and_coordination": {"Sb": [1.987, 6.0], "In": [2.131, 5.6]}, "framework's_bonds": {"ideal": 48, "lost": 0, "new": 0}, "largest_shift_from_an_ideal_site_A": 0.24, "HSE06_gap_eV": 2.98}, "α-PbO₂-type": {"space_group": "P2/c", "a_b_c_A": [4.806, 5.747, 5.222], "volume_per_formula_unit_A3": 36.02, "mean_bond_A_and_coordination": {"In": [2.155, 6.0], "Sb": [1.991, 5.9]}, "framework's_bonds": {"ideal": 48, "lost": 0, "new": 0}, "largest_shift_from_an_ideal_site_A": 0.17, "HSE06_gap_eV": 3.02}}, "run_times": ["a search with the learned potential PET-MAD, 3 runs (24 atoms): 99 to 144 s each on 16 vCPUs (AMD EPYC).", "a search with the learned potential PET-MAD, 3 runs (24 atoms): 124 to 194 s each on 32 vCPUs (AMD EPYC).", "PBEsol relaxation in VASP, 10 runs (24 atoms): 67 to 256 s each on 16 vCPUs (AMD EPYC, Intel Xeon).", "PBEsol forces on displaced atoms in VASP, 3 runs (24 atoms): 724 to 1,062 s each on 16 vCPUs (AMD EPYC, Intel Xeon).", "r²SCAN+rVV10 relaxation in VASP, 4 runs (24 atoms): 442 to 1,344 s each on 16 vCPUs (AMD EPYC, Intel Xeon).", "PBEsol permittivity and Born charges by perturbation theory in VASP, 3 runs (24 atoms): 1,194 to 2,898 s each on 16 vCPUs (AMD EPYC, Intel Xeon).", "r²SCAN+rVV10 forces on displaced atoms in VASP, 3 runs (24 atoms): 1,147 to 1,319 s each on 16 vCPUs (AMD EPYC).", "r²SCAN+rVV10 relaxation under constant forces in VASP (24 atoms): 1,249 s on 16 vCPUs (AMD EPYC).", "r²SCAN+rVV10 levels on a fine mesh in VASP (24 atoms): 689 s on 16 vCPUs (AMD EPYC).", "PBEsol relaxation under constant forces in VASP (24 atoms): 280 s on 16 vCPUs (Intel Xeon).", "PBEsol levels on a fine mesh in VASP, 4 runs (24 atoms): 217 to 382 s each on 16 vCPUs (AMD EPYC, Intel Xeon).", "LDA relaxation in VASP, 3 runs (24 atoms): 63 to 516 s each on 16 vCPUs (AMD EPYC, Intel Xeon).", "LDA forces on displaced atoms in VASP, 2 runs (24 atoms): 237 to 570 s each on 16 vCPUs (AMD EPYC).", "LDA permittivity and Born charges by perturbation theory in VASP (24 atoms): 2,492 s on 16 vCPUs (AMD EPYC).", "LDA relaxation under constant forces in VASP (24 atoms): 304 s on 16 vCPUs (AMD EPYC).", "LDA levels on a fine mesh in VASP (24 atoms): 355 s on 16 vCPUs (AMD EPYC).", "HSE06 single point in VASP, 3 runs (24 atoms): 700 to 1,292 s each on 32 vCPUs (AMD EPYC).", "dielectric-dependent hybrid single point in VASP (24 atoms): 1,015 s on 32 vCPUs (AMD EPYC)."]}